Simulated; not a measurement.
{"formula": "Cu3RhF8", "space_group": "C222", "property": "band gap", "method": {"name": "HSE06, without phonons or spin–orbit coupling", "program": "dft", "known_error": "In our tests HSE06 and r²SCAN disagreed on which magnets are half-metals, as on Co₂MnSi and Co₂FeSi, and we have no test of one spin's gap against measurement."}, "notes": ["HSE06 exaggerates a metal's splitting of the spins, and can make a half-metal of one that really has no such gap, or no moments.", "The calculation keeps the crystal's symmetry, so it could miss a gap that needs orbitals or charges to order, or atoms to pair.", "The remaining notes are on the crystal's structure and ground state.", "Without a U, r²SCAN can turn an insulating oxide or halide with moments into a metal.", "r²SCAN can give a metal moments that are too large, or that the real one lacks, and can choose the wrong order."], "values": {"band_gap_eV": 0.0, "gap_of_one_spin_eV": 4.3, "sizes_of_the_largest_moments_within_atomic_spheres_μB": {"Cu": 0.82}}, "structure": {"cell": {"a": 5.348, "b": 9.574, "c": 6.118}, "sites": [["Cu", "2a", 0, 0, 0], ["Cu", "4k", 0.25, 0.25, 0.7578], ["Rh", "2d", 0, 0, 0.5], ["F", "4g", 0, 0.2, 0], ["F", "4h", 0, 0.208, 0.5], ["F", "8l", 0.2474, 0.0104, 0.7383]], "relaxed_in": "r²SCAN", "starting_structure": "a calculated one from the Alexandria database"}, "ground_state": {"method": "r²SCAN", "program": "dft", "energy_above_hull_meV_per_atom": 128, "band_gap_eV": 0.0, "magnetic_order": "ferromagnetic"}, "notes_on_the_results": {"notes": ["The valence and conduction bands overlap, by at least 0.09 eV.", "It is a half-metal in HSE06: the majority spin has a gap of 4.30 eV, with the Fermi level about 2.5 eV above the gap's lower edge.", "In r²SCAN it is a half-metal too."]}, "run_times": {"this_property": ["HSE06 single point with band energies, 2 runs (12 atoms, 90 k-points, bands at 7 k-points, spin-polarised): 75 to 78 s each on 16 vCPUs (AMD EPYC).", "PBEsol+U single point, 2 runs (12 atoms, 3×3×3 k-mesh, spin-polarised): 8 s each on 4 vCPUs (AMD EPYC).", "PBEsol+U search for the lowest filling of the orbitals (12 atoms, 3×3×3 k-mesh, spin-polarised, light settings): 26 s on 4 vCPUs (AMD EPYC).", "Together these used 44 vCPU-minutes."]}}